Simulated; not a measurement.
{"material": "amorphous Ga₂Sn₂O₇ on 4H-SiC", "family": "amorphous insulators on GaN and silicon carbide", "design": {"channel": "4H-SiC", "host": "Sn", "guest": "Ga", "share": 0.5, "nitrogen": 0}, "what": "one periodic stack of partly crystallised Ga₂Sn₂O₇ and 4H-SiC(0001), with two interfaces", "formula": "Ga20Sn20C120H24O82Si120", "method": "Quenched from the melt with the learned potential PET-MAD, and partly relaxed in r²SCAN with the channel's inner planes held. The barriers use this stack's line-up, HSE06 edges for the channel, and dielectric-dependent PBE0 edges for the vibrating glass. The channel is two mirrored halves, whose backs are capped with hydrogen and face each other across a gap.", "check_against_measurements": {"summary": "Barriers for holes were compared with 18 photoemission values from three groups, mostly of simple oxides on GaN. A change of insulator within one group's values was 0.63 eV off, against 1.03 eV for predicting no change, but among the metal oxides alone it was hardly better than predicting no change. Barriers for electrons failed the same check (1.6 eV off, no better than no change), and oxynitrides, the interface's own dipole and the other properties are unchecked.", "properties": {"barrier for holes": {"bar": "missed, with an error in a change of 0.63 eV, where 0.5 was allowed and predicting no change gives 1.03", "least_change_taken_as_resolved": "0.65 eV"}}, "failed": {"barrier for electrons": "an error in a change of 1.63 eV, against a bar of 0.50 and 1.60 for predicting no change"}}, "known_limit": "Against 12 measured cases on GaN and SiC, ten of this method's conduction edges were within about 0.8 eV, as often high as low. MgO's was about 3 eV too low, and that of an oxide of Al and Ti 1.5 eV too high. So a change in the barrier for electrons between insulators was no better than predicting none.", "caveats": ["By our own rule, a cell is partly crystallised if its cations' strongest Bragg peak is over half a perfect crystal's. Glassy ones have 0.15 to 0.4 of it, and some lie between.", "The hybrid's gaps of these glasses can miss those of real films by about 2 eV either way. Silica's is 9.9 eV against a measured 8.9 (Afanas'ev and Stesmans, 2000), and MgO's barriers on GaN are 2.3 eV for holes and 0.1 for electrons, against a measured 1.2 and 2.8 (Supardan and colleagues, 2019)."], "quench_ps": 14.1, "partly_crystallised": true, "strongest_bragg_peak_of_the_cations": 0.519, "barriers_ev": {"electrons": -2.184, "holes": 2.424}, "r2scan_gap_at_one_k_point_ev": 0.963, "largest_force_left_ev_angstrom": 0.059, "structure_from_learned_potential": {"lattice_angstrom": [[9.228, 5.328, 0.0], [-9.228, 5.328, 0.0], [0.0, 0.0, 45.462]], "sites_fractional": [["Si", 0.9966, 0.498, 0.6032], ["Si", 0.1681, 0.8371, 0.6029], ["Si", 0.9977, 0.999, 0.6031], ["Si", 0.1681, 0.3387, 0.6055], ["Si", 0.3328, 0.6688, 0.6029], ["Si", 0.3362, 0.1683, 0.6034], ["Si", 0.4958, 0.4978, 0.6046], ["Si", 0.6655, 0.8352, 0.6031], ["Si", 0.4994, 0.9997, 0.6033], ["Si", 0.6647, 0.3365, 0.6029], ["Si", 0.836, 0.6684, 0.602], ["Si", 0.8348, 0.1665, 0.6041], ["C", 0.164, 0.6668, 0.5897], ["C", 0.3348, 0.0013, 0.5888], ["C", 0.1667, 0.1692, 0.5909], ["C", 0.332, 0.5009, 0.5894], ["C", 0.5, 0.8346, 0.5887], ["C", 0.4988, 0.3347, 0.5886], ["C", 0.6658, 0.6667, 0.5903], ["C", 0.8325, 0.0005, 0.589], ["C", 0.6675, 0.1678, 0.5903], ["C", 0.8332, 0.5008, 0.5884], ["C", 0.0013, 0.8354, 0.5885], ["C", 0.0004, 0.3334, 0.5898], ["Si", 0.1659, 0.6665, 0.5479], ["Si", 0.3337, 0.0003, 0.5476], ["Si", 0.1668, 0.1677, 0.5485], ["Si", 0.3328, 0.4996, 0.548], ["Si", 0.5, 0.8336, 0.5475], ["Si", 0.4996, 0.3337, 0.5477], ["Si", 0.666, 0.6664, 0.5481], ["Si", 0.8331, 0.0001, 0.5476], ["Si", 0.6668, 0.1667, 0.5482], ["Si", 0.8333, 0.5, 0.5473], ["Si", 0.0003, 0.8338, 0.5473], ["Si", 0.0003, 0.3332, 0.548], ["C", 0.1667, 0.5, 0.5337], ["C", 0.3333, 0.8333, 0.5337], ["C", 0.1667, 1.0, 0.5337], ["C", 0.3333, 0.3333, 0.5337], ["C", 0.5, 0.6667, 0.5337], ["C", 0.5, 0.1667, 0.5337], ["C", 0.6667, 0.5, 0.5337], ["C", 0.8333, 0.8333, 0.5337], ["C", 0.6667, 1.0, 0.5337], ["C", 0.8333, 0.3333, 0.5337], ["C", 0.0, 0.6667, 0.5337], ["C", 0.0, 0.1667, 0.5337], ["Si", 0.1667, 0.5, 0.492], ["Si", 0.3333, 0.8333, 0.492], ["Si", 0.1667, 1.0, 0.492], ["Si", 0.3333, 0.3333, 0.492], ["Si", 0.5, 0.6667, 0.492], ["Si", 0.5, 0.1667, 0.492], ["Si", 0.6667, 0.5, 0.492], ["Si", 0.8333, 0.8333, 0.492], ["Si", 0.6667, 1.0, 0.492], ["Si", 0.8333, 0.3333, 0.492], ["Si", 0.0, 0.6667, 0.492], ["Si", 0.0, 0.1667, 0.492], ["C", 0.1667, 0.6667, 0.4781], ["C", 0.3333, 0.0, 0.4781], ["C", 0.1667, 0.1667, 0.4781], ["C", 0.3333, 0.5, 0.4781], ["C", 0.5, 0.8333, 0.4781], ["C", 0.5, 0.3333, 0.4781], ["C", 0.6667, 0.6667, 0.4781], ["C", 0.8333, 0.0, 0.4781], ["C", 0.6667, 0.1667, 0.4781], ["C", 0.8333, 0.5, 0.4781], ["C", 0.0, 0.8333, 0.4781], ["C", 0.0, 0.3333, 0.4781], ["Si", 0.1667, 0.6667, 0.4366], ["Si", 0.3333, 0.0, 0.4366], ["Si", 0.1667, 0.1667, 0.4366], ["Si", 0.3333, 0.5, 0.4366], ["Si", 0.5, 0.8333, 0.4366], ["Si", 0.5, 0.3333, 0.4366], ["Si", 0.6667, 0.6667, 0.4366], ["Si", 0.8333, 0.0, 0.4366], ["Si", 0.6667, 0.1667, 0.4366], ["Si", 0.8333, 0.5, 0.4366], ["Si", 0.0, 0.8333, 0.4366], ["Si", 0.0, 0.3333, 0.4366], ["C", 1.0, 0.5, 0.4229], ["C", 0.1667, 0.8333, 0.4229], ["C", 0.0, 0.0, 0.4229], ["C", 0.1667, 0.3333, 0.4229], ["C", 0.3333, 0.6667, 0.4229], ["C", 0.3333, 0.1667, 0.4229], ["C", 0.5, 0.5, 0.4229], ["C", 0.6667, 0.8333, 0.4229], ["C", 0.5, 1.0, 0.4229], ["C", 0.6667, 0.3333, 0.4229], ["C", 0.8333, 0.6667, 0.4229], ["C", 0.8333, 0.1667, 0.4229], ["Si", 1.0, 0.5, 0.3813], ["Si", 0.1667, 0.8333, 0.3813], ["Si", 0.0, 0.0, 0.3813], ["Si", 0.1667, 0.3333, 0.3813], ["Si", 0.3333, 0.6667, 0.3813], ["Si", 0.3333, 0.1667, 0.3813], ["Si", 0.5, 0.5, 0.3813], ["Si", 0.6667, 0.8333, 0.3813], ["Si", 0.5, 1.0, 0.3813], ["Si", 0.6667, 0.3333, 0.3813], ["Si", 0.8333, 0.6667, 0.3813], ["Si", 0.8333, 0.1667, 0.3813], ["C", 0.1667, 0.6667, 0.3674], ["C", 0.3333, 0.0, 0.3674], ["C", 0.1667, 0.1667, 0.3674], ["C", 0.3333, 0.5, 0.3674], ["C", 0.5, 0.8333, 0.3674], ["C", 0.5, 0.3333, 0.3674], ["C", 0.6667, 0.6667, 0.3674], ["C", 0.8333, 0.0, 0.3674], ["C", 0.6667, 0.1667, 0.3674], ["C", 0.8333, 0.5, 0.3674], ["C", 0.0, 0.8333, 0.3674], ["C", 0.0, 0.3333, 0.3674], ["H", 0.1667, 0.6667, 0.3438], ["H", 0.3333, 0.0, 0.3438], ["H", 0.1667, 0.1667, 0.3438], ["H", 0.3333, 0.5, 0.3438], ["H", 0.5, 0.8333, 0.3438], ["H", 0.5, 0.3333, 0.3438], ["H", 0.6667, 0.6667, 0.3438], ["H", 0.8333, 0.0, 0.3438], ["H", 0.6667, 0.1667, 0.3438], ["H", 0.8333, 0.5, 0.3438], ["H", 0.0, 0.8333, 0.3438], ["H", 0.0, 0.3333, 0.3438], ["Si", 0.0037, 0.5044, 0.9999], ["Si", 0.1692, 0.8386, 1.0], ["Si", 0.0003, 0.0027, 1.0], ["Si", 0.1653, 0.3362, 0.9996], ["Si", 0.3338, 0.6685, 0.9991], ["Si", 0.3369, 0.1711, 0.9988], ["Si", 0.4967, 0.5006, 0.998], ["Si", 0.6698, 0.8398, 0.9977], ["Si", 0.5021, 0.0039, 0.9983], ["Si", 0.6673, 0.3369, 0.9999], ["Si", 0.8363, 0.6722, 1.0], ["Si", 0.8348, 0.1697, 0.9998], ["C", 0.1694, 0.671, 0.0135], ["C", 0.3355, 0.0038, 0.0133], ["C", 0.168, 0.1692, 0.013], ["C", 0.334, 0.5031, 0.0134], ["C", 0.5008, 0.8355, 0.0124], ["C", 0.5014, 0.3379, 0.0135], ["C", 0.6658, 0.6688, 0.0119], ["C", 0.8346, 0.0026, 0.014], ["C", 0.6671, 0.17, 0.0134], ["C", 0.8355, 0.5036, 0.0134], ["C", 0.0022, 0.8373, 0.014], ["C", 0.0002, 0.3372, 0.014], ["Si", 0.1675, 0.6674, 0.0551], ["Si", 0.3339, 0.0008, 0.0549], ["Si", 0.1669, 0.167, 0.0548], ["Si", 0.3338, 0.5008, 0.0549], ["Si", 0.5002, 0.8337, 0.0545], ["Si", 0.5001, 0.3343, 0.055], ["Si", 0.666, 0.6669, 0.0544], ["Si", 0.8334, 0.0002, 0.0551], ["Si", 0.6664, 0.167, 0.0549], ["Si", 0.8336, 0.5003, 0.0551], ["Si", 0.0004, 0.8342, 0.0554], ["Si", 0.9999, 0.3339, 0.0552], ["C", 0.1667, 0.5, 0.0691], ["C", 0.3333, 0.8333, 0.0691], ["C", 0.1667, 1.0, 0.0691], ["C", 0.3333, 0.3333, 0.0691], ["C", 0.5, 0.6667, 0.0691], ["C", 0.5, 0.1667, 0.0691], ["C", 0.6667, 0.5, 0.0691], ["C", 0.8333, 0.8333, 0.0691], ["C", 0.6667, 1.0, 0.0691], ["C", 0.8333, 0.3333, 0.0691], ["C", 0.0, 0.6667, 0.0691], ["C", 0.0, 0.1667, 0.0691], ["Si", 0.1667, 0.5, 0.1108], ["Si", 0.3333, 0.8333, 0.1108], ["Si", 0.1667, 1.0, 0.1108], ["Si", 0.3333, 0.3333, 0.1108], ["Si", 0.5, 0.6667, 0.1108], ["Si", 0.5, 0.1667, 0.1108], ["Si", 0.6667, 0.5, 0.1108], ["Si", 0.8333, 0.8333, 0.1108], ["Si", 0.6667, 1.0, 0.1108], ["Si", 0.8333, 0.3333, 0.1108], ["Si", 0.0, 0.6667, 0.1108], ["Si", 0.0, 0.1667, 0.1108], ["C", 0.1667, 0.6667, 0.1246], ["C", 0.3333, 0.0, 0.1246], ["C", 0.1667, 0.1667, 0.1246], ["C", 0.3333, 0.5, 0.1246], ["C", 0.5, 0.8333, 0.1246], ["C", 0.5, 0.3333, 0.1246], ["C", 0.6667, 0.6667, 0.1246], ["C", 0.8333, 0.0, 0.1246], ["C", 0.6667, 0.1667, 0.1246], ["C", 0.8333, 0.5, 0.1246], ["C", 0.0, 0.8333, 0.1246], ["C", 0.0, 0.3333, 0.1246], ["Si", 0.1667, 0.6667, 0.1662], ["Si", 0.3333, 0.0, 0.1662], ["Si", 0.1667, 0.1667, 0.1662], ["Si", 0.3333, 0.5, 0.1662], ["Si", 0.5, 0.8333, 0.1662], ["Si", 0.5, 0.3333, 0.1662], ["Si", 0.6667, 0.6667, 0.1662], ["Si", 0.8333, 0.0, 0.1662], ["Si", 0.6667, 0.1667, 0.1662], ["Si", 0.8333, 0.5, 0.1662], ["Si", 0.0, 0.8333, 0.1662], ["Si", 0.0, 0.3333, 0.1662], ["C", 1.0, 0.5, 0.1799], ["C", 0.1667, 0.8333, 0.1799], ["C", 0.0, 0.0, 0.1799], ["C", 0.1667, 0.3333, 0.1799], ["C", 0.3333, 0.6667, 0.1799], ["C", 0.3333, 0.1667, 0.1799], ["C", 0.5, 0.5, 0.1799], ["C", 0.6667, 0.8333, 0.1799], ["C", 0.5, 1.0, 0.1799], ["C", 0.6667, 0.3333, 0.1799], ["C", 0.8333, 0.6667, 0.1799], ["C", 0.8333, 0.1667, 0.1799], ["Si", 1.0, 0.5, 0.2215], ["Si", 0.1667, 0.8333, 0.2215], ["Si", 0.0, 0.0, 0.2215], ["Si", 0.1667, 0.3333, 0.2215], ["Si", 0.3333, 0.6667, 0.2215], ["Si", 0.3333, 0.1667, 0.2215], ["Si", 0.5, 0.5, 0.2215], ["Si", 0.6667, 0.8333, 0.2215], ["Si", 0.5, 1.0, 0.2215], ["Si", 0.6667, 0.3333, 0.2215], ["Si", 0.8333, 0.6667, 0.2215], ["Si", 0.8333, 0.1667, 0.2215], ["C", 0.1667, 0.6667, 0.2354], ["C", 0.3333, 0.0, 0.2354], ["C", 0.1667, 0.1667, 0.2354], ["C", 0.3333, 0.5, 0.2354], ["C", 0.5, 0.8333, 0.2354], ["C", 0.5, 0.3333, 0.2354], ["C", 0.6667, 0.6667, 0.2354], ["C", 0.8333, 0.0, 0.2354], ["C", 0.6667, 0.1667, 0.2354], ["C", 0.8333, 0.5, 0.2354], ["C", 0.0, 0.8333, 0.2354], ["C", 0.0, 0.3333, 0.2354], ["H", 0.1667, 0.6667, 0.2589], ["H", 0.3333, 0.0, 0.2589], ["H", 0.1667, 0.1667, 0.2589], ["H", 0.3333, 0.5, 0.2589], ["H", 0.5, 0.8333, 0.2589], ["H", 0.5, 0.3333, 0.2589], ["H", 0.6667, 0.6667, 0.2589], ["H", 0.8333, 0.0, 0.2589], ["H", 0.6667, 0.1667, 0.2589], ["H", 0.8333, 0.5, 0.2589], ["H", 0.0, 0.8333, 0.2589], ["H", 0.0, 0.3333, 0.2589], ["O", 0.5263, 0.2496, 0.8176], ["O", 0.1339, 0.4883, 0.7822], ["Ga", 0.5374, 0.6581, 0.8326], ["Ga", 0.6521, 0.8619, 0.7308], ["O", 0.9895, 0.1921, 0.9133], ["O", 0.9657, 0.1388, 0.688], ["O", 0.6704, 0.7846, 0.8574], ["O", 0.1028, 0.8888, 0.8571], ["Sn", 0.4081, 0.3425, 0.8348], ["Ga", 0.1981, 0.5136, 0.8662], ["O", 0.7066, 0.5034, 0.7015], ["O", 0.608, 0.1488, 0.7541], ["O", 0.5468, 0.0134, 0.8066], ["O", 0.0982, 0.1923, 0.7482], ["O", 0.3681, 0.8788, 0.6913], ["Sn", 0.8725, 0.8476, 0.8691], ["O", 0.0109, 0.5204, 0.9633], ["O", 0.6628, 0.8497, 0.6393], ["Sn", 0.9606, 0.009, 0.7771], ["O", 0.9661, 0.0632, 0.8626], ["Ga", 0.93, 0.4254, 0.7846], ["O", 0.6715, 0.483, 0.9154], ["Ga", 0.0173, 0.8406, 0.6622], ["O", 0.3459, 0.496, 0.8457], ["O", 0.3142, 0.3437, 0.9129], ["O", 0.8492, 0.1604, 0.6402], ["Sn", 0.6879, 0.3205, 0.7229], ["O", 0.8142, 0.9931, 0.8087], ["O", 0.5627, 0.5411, 0.8065], ["O", 0.977, 0.4789, 0.6395], ["O", 0.2242, 0.5538, 0.9086], ["O", 0.3115, 0.0152, 0.7534], ["O", 0.4453, 0.6251, 0.6902], ["Sn", 0.1229, 0.1215, 0.7087], ["O", 0.7318, 0.2582, 0.8622], ["Sn", 0.4609, 0.1914, 0.7761], ["O", 0.1696, 0.356, 0.6422], ["Sn", 0.8149, 0.4972, 0.664], ["Ga", 0.527, 0.036, 0.9243], ["O", 0.8733, 0.4167, 0.9042], ["Ga", 0.2878, 0.4669, 0.9385], ["O", 0.491, 0.9893, 0.6398], ["Sn", 0.4782, 0.7966, 0.6683], ["O", 0.2965, 0.3015, 0.697], ["O", 0.3464, 0.17, 0.6389], ["O", 0.8614, 0.8371, 0.6847], ["Ga", 0.9418, 0.1721, 0.8314], ["O", 0.8128, 0.3311, 0.687], ["Ga", 0.4361, 0.9801, 0.7277], ["O", 0.7051, 0.0684, 0.9099], ["O", 0.2064, 0.6807, 0.8504], ["O", 0.1589, 0.3419, 0.9646], ["Ga", 0.3728, 0.8395, 0.828], ["O", 0.8385, 0.2452, 0.8031], ["O", 0.4728, 0.4865, 0.9614], ["Ga", 0.1357, 0.1771, 0.8928], ["Ga", 0.5908, 0.1419, 0.8371], ["Ga", 0.0411, 0.5728, 0.7212], ["O", 0.2028, 0.7257, 0.7413], ["Ga", 0.7118, 0.0674, 0.7841], ["O", 0.3198, 0.6541, 0.962], ["Sn", 0.2086, 0.3509, 0.7755], ["O", 0.8635, 0.865, 0.9133], ["O", 0.342, 0.8823, 0.9102], ["O", 0.6643, 0.3489, 0.6382], ["O", 0.0332, 0.8793, 0.7942], ["O", 0.6695, 0.3516, 0.9634], ["Ga", 0.1209, 0.8377, 0.7622], ["Sn", 0.8472, 0.7146, 0.7188], ["Sn", 0.3187, 0.6875, 0.771], ["O", 0.4846, 0.4908, 0.6398], ["O", 0.8574, 0.6721, 0.6381], ["Sn", 0.4766, 0.3257, 0.9337], ["O", 0.9512, 0.6659, 0.7479], ["Sn", 0.2003, 0.7058, 0.9336], ["O", 0.3788, 0.5341, 0.7594], ["O", 0.4886, 0.8537, 0.7477], ["O", 0.9121, 0.5447, 0.8098], ["Sn", 0.3647, 0.0401, 0.6671], ["O", 0.0236, 0.3342, 0.8605], ["O", 0.2295, 0.7968, 0.7981], ["O", 0.1511, 0.0236, 0.9116], ["O", 0.5634, 0.4423, 0.8627], ["O", 0.3379, 0.278, 0.7916], ["O", 0.8854, 0.4031, 0.7444], ["O", 0.501, 0.1516, 0.7029], ["O", 0.1725, 0.8554, 0.6389], ["Sn", 0.0489, 0.722, 0.8297], ["O", 0.4223, 0.99, 0.8547], ["Sn", 0.8316, 0.0165, 0.9374], ["O", 0.35, 0.1777, 0.9634], ["Ga", 0.8236, 0.978, 0.6654], ["O", 0.1654, 0.8389, 0.9636], ["O", 0.9902, 0.9909, 0.9635], ["Sn", 0.9939, 0.3279, 0.6696], ["O", 0.9785, 0.978, 0.6388], ["O", 0.6789, 0.8534, 0.9622], ["O", 0.1119, 0.4776, 0.6988], ["O", 0.0079, 0.9314, 0.7373], ["O", 0.0795, 0.1984, 0.8041], ["Ga", 0.5586, 0.5425, 0.766], ["Ga", 0.0187, 0.8653, 0.9371], ["O", 0.9812, 0.6675, 0.689], ["Sn", 0.2866, 0.0104, 0.883], ["O", 0.8368, 0.1677, 0.9646], ["Ga", 0.3588, 0.4508, 0.6711], ["O", 0.1709, 0.9871, 0.6868], ["O", 0.5731, 0.3815, 0.7535], ["O", 0.8696, 0.6537, 0.8598], ["O", 0.7922, 0.0139, 0.7529], ["O", 0.6611, 0.9291, 0.693], ["O", 0.0175, 0.7005, 0.9185], ["O", 0.3329, 0.6759, 0.6381], ["O", 0.4411, 0.7311, 0.809], ["O", 0.6808, 0.7084, 0.7431], ["Ga", 0.8716, 0.2478, 0.892], ["O", 0.8522, 0.6813, 0.964], ["Sn", 0.8452, 0.5164, 0.94], ["Sn", 0.7399, 0.4496, 0.8748], ["O", 0.4786, 0.1686, 0.9072], ["O", 0.5021, 0.0028, 0.9631], ["O", 0.2737, 0.1836, 0.8629]]}, "structure_after_r2scan": {"lattice_angstrom": [[9.228, 5.328, 0.0], [-9.228, 5.328, 0.0], [0.0, 0.0, 45.462]], "sites_fractional": [["Si", 0.9967, 0.4953, 0.603], ["Si", 0.1683, 0.8346, 0.6028], ["Si", 0.9973, 0.9962, 0.6031], ["Si", 0.1685, 0.3359, 0.605], ["Si", 0.3326, 0.6658, 0.6028], ["Si", 0.336, 0.1657, 0.6036], ["Si", 0.4959, 0.4956, 0.6045], ["Si", 0.6655, 0.8324, 0.6028], ["Si", 0.4996, 0.997, 0.6031], ["Si", 0.664, 0.3335, 0.6028], ["Si", 0.8357, 0.6657, 0.602], ["Si", 0.8346, 0.1636, 0.6037], ["C", 0.164, 0.6645, 0.59], ["C", 0.3349, 0.9992, 0.589], ["C", 0.1665, 0.1664, 0.5912], ["C", 0.3322, 0.4989, 0.5894], ["C", 0.4998, 0.832, 0.5889], ["C", 0.4984, 0.3322, 0.5888], ["C", 0.6661, 0.6646, 0.5905], ["C", 0.8325, 0.998, 0.5891], ["C", 0.6673, 0.1655, 0.5905], ["C", 0.8328, 0.4983, 0.5887], ["C", 0.0012, 0.833, 0.5887], ["C", 0.0005, 0.3311, 0.5899], ["Si", 0.1658, 0.6661, 0.5478], ["Si", 0.3338, 1.0, 0.5475], ["Si", 0.1668, 0.1671, 0.5483], ["Si", 0.3329, 0.4993, 0.5479], ["Si", 0.5, 0.8331, 0.5474], ["Si", 0.4994, 0.3331, 0.5476], ["Si", 0.6662, 0.6659, 0.548], ["Si", 0.8331, 0.9997, 0.5475], ["Si", 0.6667, 0.1663, 0.548], ["Si", 0.8332, 0.4996, 0.5473], ["Si", 0.0003, 0.8333, 0.5473], ["Si", 0.0004, 0.3329, 0.5479], ["C", 0.1667, 0.5, 0.5337], ["C", 0.3333, 0.8333, 0.5337], ["C", 0.1667, 1.0, 0.5337], ["C", 0.3333, 0.3333, 0.5337], ["C", 0.5, 0.6667, 0.5337], ["C", 0.5, 0.1667, 0.5337], ["C", 0.6667, 0.5, 0.5337], ["C", 0.8333, 0.8333, 0.5337], ["C", 0.6667, 1.0, 0.5337], ["C", 0.8333, 0.3333, 0.5337], ["C", 0.0, 0.6667, 0.5337], ["C", 0.0, 0.1667, 0.5337], ["Si", 0.1667, 0.5, 0.492], ["Si", 0.3333, 0.8333, 0.492], ["Si", 0.1667, 1.0, 0.492], ["Si", 0.3333, 0.3333, 0.492], ["Si", 0.5, 0.6667, 0.492], ["Si", 0.5, 0.1667, 0.492], ["Si", 0.6667, 0.5, 0.492], ["Si", 0.8333, 0.8333, 0.492], ["Si", 0.6667, 1.0, 0.492], ["Si", 0.8333, 0.3333, 0.492], ["Si", 0.0, 0.6667, 0.492], ["Si", 0.0, 0.1667, 0.492], ["C", 0.1667, 0.6667, 0.4781], ["C", 0.3333, 0.0, 0.4781], ["C", 0.1667, 0.1667, 0.4781], ["C", 0.3333, 0.5, 0.4781], ["C", 0.5, 0.8333, 0.4781], ["C", 0.5, 0.3333, 0.4781], ["C", 0.6667, 0.6667, 0.4781], ["C", 0.8333, 0.0, 0.4781], ["C", 0.6667, 0.1667, 0.4781], ["C", 0.8333, 0.5, 0.4781], ["C", 0.0, 0.8333, 0.4781], ["C", 0.0, 0.3333, 0.4781], ["Si", 0.1667, 0.6667, 0.4366], ["Si", 0.3333, 0.0, 0.4366], ["Si", 0.1667, 0.1667, 0.4366], ["Si", 0.3333, 0.5, 0.4366], ["Si", 0.5, 0.8333, 0.4366], ["Si", 0.5, 0.3333, 0.4366], ["Si", 0.6667, 0.6667, 0.4366], ["Si", 0.8333, 0.0, 0.4366], ["Si", 0.6667, 0.1667, 0.4366], ["Si", 0.8333, 0.5, 0.4366], ["Si", 0.0, 0.8333, 0.4366], ["Si", 0.0, 0.3333, 0.4366], ["C", 1.0, 0.5, 0.4229], ["C", 0.1667, 0.8333, 0.4229], ["C", 0.0, 0.0, 0.4229], ["C", 0.1667, 0.3333, 0.4229], ["C", 0.3333, 0.6667, 0.4229], ["C", 0.3333, 0.1667, 0.4229], ["C", 0.5, 0.5, 0.4229], ["C", 0.6667, 0.8333, 0.4229], ["C", 0.5, 1.0, 0.4229], ["C", 0.6667, 0.3333, 0.4229], ["C", 0.8333, 0.6667, 0.4229], ["C", 0.8333, 0.1667, 0.4229], ["Si", 1.0, 0.5, 0.3813], ["Si", 0.1667, 0.8333, 0.3813], ["Si", 0.0, 0.0, 0.3813], ["Si", 0.1667, 0.3333, 0.3813], ["Si", 0.3333, 0.6667, 0.3813], ["Si", 0.3333, 0.1667, 0.3813], ["Si", 0.5, 0.5, 0.3813], ["Si", 0.6667, 0.8333, 0.3813], ["Si", 0.5, 1.0, 0.3813], ["Si", 0.6667, 0.3333, 0.3813], ["Si", 0.8333, 0.6667, 0.3813], ["Si", 0.8333, 0.1667, 0.3813], ["C", 0.1667, 0.6667, 0.3674], ["C", 0.3333, 0.0, 0.3674], ["C", 0.1667, 0.1667, 0.3674], ["C", 0.3333, 0.5, 0.3674], ["C", 0.5, 0.8333, 0.3674], ["C", 0.5, 0.3333, 0.3674], ["C", 0.6667, 0.6667, 0.3674], ["C", 0.8333, 0.0, 0.3674], ["C", 0.6667, 0.1667, 0.3674], ["C", 0.8333, 0.5, 0.3674], ["C", 0.0, 0.8333, 0.3674], ["C", 0.0, 0.3333, 0.3674], ["H", 0.1667, 0.6667, 0.3438], ["H", 0.3333, 0.0, 0.3438], ["H", 0.1667, 0.1667, 0.3438], ["H", 0.3333, 0.5, 0.3438], ["H", 0.5, 0.8333, 0.3438], ["H", 0.5, 0.3333, 0.3438], ["H", 0.6667, 0.6667, 0.3438], ["H", 0.8333, 0.0, 0.3438], ["H", 0.6667, 0.1667, 0.3438], ["H", 0.8333, 0.5, 0.3438], ["H", 0.0, 0.8333, 0.3438], ["H", 0.0, 0.3333, 0.3438], ["Si", 0.0022, 0.5015, 0.0001], ["Si", 0.1676, 0.836, 0.0002], ["Si", 0.999, 0.0003, 0.0003], ["Si", 0.164, 0.3334, 0.9997], ["Si", 0.3327, 0.6659, 0.9994], ["Si", 0.3351, 0.1681, 0.9992], ["Si", 0.4953, 0.4981, 0.9983], ["Si", 0.668, 0.8368, 0.9982], ["Si", 0.5004, 0.0009, 0.9987], ["Si", 0.6656, 0.334, 0.0002], ["Si", 0.8347, 0.6696, 0.0], ["Si", 0.8334, 0.1672, 0.9999], ["C", 0.1681, 0.6686, 0.0133], ["C", 0.3341, 0.0011, 0.0133], ["C", 0.1668, 0.1669, 0.013], ["C", 0.3328, 0.5007, 0.0133], ["C", 0.4995, 0.8331, 0.0125], ["C", 0.5001, 0.3355, 0.0134], ["C", 0.6647, 0.6664, 0.0118], ["C", 0.8334, 0.0006, 0.0139], ["C", 0.666, 0.1678, 0.0133], ["C", 0.8341, 0.5012, 0.0132], ["C", 0.0007, 0.8348, 0.0139], ["C", 0.999, 0.3347, 0.0139], ["Si", 0.1672, 0.667, 0.0552], ["Si", 0.3335, 0.0002, 0.055], ["Si", 0.1665, 0.1665, 0.0549], ["Si", 0.3336, 0.5003, 0.055], ["Si", 0.4999, 0.8331, 0.0547], ["Si", 0.4999, 0.3338, 0.0551], ["Si", 0.6658, 0.6664, 0.0545], ["Si", 0.8332, 0.9999, 0.0552], ["Si", 0.6663, 0.1667, 0.055], ["Si", 0.8334, 0.4998, 0.0552], ["Si", 0.0002, 0.8338, 0.0554], ["Si", 0.9996, 0.3335, 0.0553], ["C", 0.1667, 0.5, 0.0691], ["C", 0.3333, 0.8333, 0.0691], ["C", 0.1667, 1.0, 0.0691], ["C", 0.3333, 0.3333, 0.0691], ["C", 0.5, 0.6667, 0.0691], ["C", 0.5, 0.1667, 0.0691], ["C", 0.6667, 0.5, 0.0691], ["C", 0.8333, 0.8333, 0.0691], ["C", 0.6667, 1.0, 0.0691], ["C", 0.8333, 0.3333, 0.0691], ["C", 0.0, 0.6667, 0.0691], ["C", 0.0, 0.1667, 0.0691], ["Si", 0.1667, 0.5, 0.1108], ["Si", 0.3333, 0.8333, 0.1108], ["Si", 0.1667, 1.0, 0.1108], ["Si", 0.3333, 0.3333, 0.1108], ["Si", 0.5, 0.6667, 0.1108], ["Si", 0.5, 0.1667, 0.1108], ["Si", 0.6667, 0.5, 0.1108], ["Si", 0.8333, 0.8333, 0.1108], ["Si", 0.6667, 1.0, 0.1108], ["Si", 0.8333, 0.3333, 0.1108], ["Si", 0.0, 0.6667, 0.1108], ["Si", 0.0, 0.1667, 0.1108], ["C", 0.1667, 0.6667, 0.1246], ["C", 0.3333, 0.0, 0.1246], ["C", 0.1667, 0.1667, 0.1246], ["C", 0.3333, 0.5, 0.1246], ["C", 0.5, 0.8333, 0.1246], ["C", 0.5, 0.3333, 0.1246], ["C", 0.6667, 0.6667, 0.1246], ["C", 0.8333, 0.0, 0.1246], ["C", 0.6667, 0.1667, 0.1246], ["C", 0.8333, 0.5, 0.1246], ["C", 0.0, 0.8333, 0.1246], ["C", 0.0, 0.3333, 0.1246], ["Si", 0.1667, 0.6667, 0.1662], ["Si", 0.3333, 0.0, 0.1662], ["Si", 0.1667, 0.1667, 0.1662], ["Si", 0.3333, 0.5, 0.1662], ["Si", 0.5, 0.8333, 0.1662], ["Si", 0.5, 0.3333, 0.1662], ["Si", 0.6667, 0.6667, 0.1662], ["Si", 0.8333, 0.0, 0.1662], ["Si", 0.6667, 0.1667, 0.1662], ["Si", 0.8333, 0.5, 0.1662], ["Si", 0.0, 0.8333, 0.1662], ["Si", 0.0, 0.3333, 0.1662], ["C", 1.0, 0.5, 0.1799], ["C", 0.1667, 0.8333, 0.1799], ["C", 0.0, 0.0, 0.1799], ["C", 0.1667, 0.3333, 0.1799], ["C", 0.3333, 0.6667, 0.1799], ["C", 0.3333, 0.1667, 0.1799], ["C", 0.5, 0.5, 0.1799], ["C", 0.6667, 0.8333, 0.1799], ["C", 0.5, 1.0, 0.1799], ["C", 0.6667, 0.3333, 0.1799], ["C", 0.8333, 0.6667, 0.1799], ["C", 0.8333, 0.1667, 0.1799], ["Si", 1.0, 0.5, 0.2215], ["Si", 0.1667, 0.8333, 0.2215], ["Si", 0.0, 0.0, 0.2215], ["Si", 0.1667, 0.3333, 0.2215], ["Si", 0.3333, 0.6667, 0.2215], ["Si", 0.3333, 0.1667, 0.2215], ["Si", 0.5, 0.5, 0.2215], ["Si", 0.6667, 0.8333, 0.2215], ["Si", 0.5, 1.0, 0.2215], ["Si", 0.6667, 0.3333, 0.2215], ["Si", 0.8333, 0.6667, 0.2215], ["Si", 0.8333, 0.1667, 0.2215], ["C", 0.1667, 0.6667, 0.2354], ["C", 0.3333, 0.0, 0.2354], ["C", 0.1667, 0.1667, 0.2354], ["C", 0.3333, 0.5, 0.2354], ["C", 0.5, 0.8333, 0.2354], ["C", 0.5, 0.3333, 0.2354], ["C", 0.6667, 0.6667, 0.2354], ["C", 0.8333, 0.0, 0.2354], ["C", 0.6667, 0.1667, 0.2354], ["C", 0.8333, 0.5, 0.2354], ["C", 0.0, 0.8333, 0.2354], ["C", 0.0, 0.3333, 0.2354], ["H", 0.1667, 0.6667, 0.2589], ["H", 0.3333, 0.0, 0.2589], ["H", 0.1667, 0.1667, 0.2589], ["H", 0.3333, 0.5, 0.2589], ["H", 0.5, 0.8333, 0.2589], ["H", 0.5, 0.3333, 0.2589], ["H", 0.6667, 0.6667, 0.2589], ["H", 0.8333, 0.0, 0.2589], ["H", 0.6667, 0.1667, 0.2589], ["H", 0.8333, 0.5, 0.2589], ["H", 0.0, 0.8333, 0.2589], ["H", 0.0, 0.3333, 0.2589], ["O", 0.5138, 0.2231, 0.8177], ["O", 0.1334, 0.4746, 0.7818], ["Ga", 0.5349, 0.6406, 0.8326], ["Ga", 0.6499, 0.8468, 0.7302], ["O", 0.9858, 0.1817, 0.9135], ["O", 0.9648, 0.1321, 0.6882], ["O", 0.6669, 0.7673, 0.8575], ["O", 0.1, 0.8742, 0.8576], ["Sn", 0.4014, 0.324, 0.8347], ["Ga", 0.1957, 0.5009, 0.8667], ["O", 0.7078, 0.4937, 0.7017], ["O", 0.6078, 0.1359, 0.7543], ["O", 0.5542, 0.9951, 0.8085], ["O", 0.098, 0.1785, 0.7481], ["O", 0.368, 0.8704, 0.6912], ["Sn", 0.8689, 0.8344, 0.87], ["O", 0.0083, 0.5157, 0.9631], ["O", 0.6632, 0.8451, 0.6394], ["Sn", 0.9628, 0.9942, 0.7772], ["O", 0.9636, 0.0493, 0.8632], ["Ga", 0.9294, 0.4107, 0.7843], ["O", 0.6679, 0.4737, 0.9147], ["Ga", 0.0157, 0.8348, 0.6616], ["O", 0.3423, 0.4797, 0.8458], ["O", 0.3114, 0.3343, 0.9133], ["O", 0.8496, 0.1548, 0.6402], ["Sn", 0.688, 0.3084, 0.7223], ["O", 0.8204, 0.9786, 0.8092], ["O", 0.5635, 0.5284, 0.806], ["O", 0.9764, 0.4737, 0.6397], ["O", 0.2215, 0.5446, 0.9087], ["O", 0.3124, 0.0014, 0.7535], ["O", 0.4457, 0.6208, 0.6902], ["Sn", 0.1233, 0.1157, 0.7078], ["O", 0.7291, 0.2463, 0.862], ["Sn", 0.4609, 0.1795, 0.7755], ["O", 0.1702, 0.3515, 0.6422], ["Sn", 0.8143, 0.4899, 0.6634], ["Ga", 0.5227, 0.0254, 0.9247], ["O", 0.87, 0.4063, 0.9043], ["Ga", 0.2896, 0.4623, 0.9392], ["O", 0.4912, 0.9835, 0.6399], ["Sn", 0.4802, 0.7918, 0.6675], ["O", 0.2952, 0.2983, 0.6969], ["O", 0.3452, 0.1645, 0.6394], ["O", 0.8638, 0.8324, 0.6857], ["Ga", 0.9462, 0.1587, 0.8318], ["O", 0.8132, 0.3231, 0.6866], ["Ga", 0.4385, 0.9698, 0.7274], ["O", 0.7011, 0.0587, 0.91], ["O", 0.2031, 0.6658, 0.8501], ["O", 0.1578, 0.3372, 0.9645], ["Ga", 0.3707, 0.8232, 0.8283], ["O", 0.8436, 0.2307, 0.8028], ["O", 0.4708, 0.4814, 0.9612], ["Ga", 0.1353, 0.1677, 0.8946], ["Ga", 0.586, 0.1238, 0.8381], ["Ga", 0.0411, 0.5615, 0.7206], ["O", 0.2022, 0.7106, 0.7412], ["Ga", 0.7145, 0.0509, 0.7849], ["O", 0.3184, 0.6492, 0.962], ["Sn", 0.2074, 0.3377, 0.7752], ["O", 0.8583, 0.8545, 0.9138], ["O", 0.3374, 0.8706, 0.9107], ["O", 0.6622, 0.3435, 0.6383], ["O", 0.0335, 0.8621, 0.7947], ["O", 0.6667, 0.3475, 0.9633], ["Ga", 0.1217, 0.8246, 0.7617], ["Sn", 0.8492, 0.704, 0.7186], ["Sn", 0.3188, 0.6743, 0.7709], ["O", 0.4851, 0.4882, 0.6398], ["O", 0.8582, 0.6678, 0.6385], ["Sn", 0.475, 0.3177, 0.9344], ["O", 0.9512, 0.6529, 0.748], ["Sn", 0.194, 0.695, 0.9345], ["O", 0.3784, 0.5207, 0.7592], ["O", 0.4886, 0.8413, 0.7478], ["O", 0.9153, 0.5294, 0.8105], ["Sn", 0.3623, 0.03, 0.6664], ["O", 0.0225, 0.321, 0.8608], ["O", 0.2312, 0.7838, 0.7979], ["O", 0.1469, 0.0113, 0.912], ["O", 0.5611, 0.4267, 0.8615], ["O", 0.3401, 0.2681, 0.7906], ["O", 0.8835, 0.3901, 0.7443], ["O", 0.5007, 0.1425, 0.7029], ["O", 0.1735, 0.8522, 0.6391], ["Sn", 0.0478, 0.7117, 0.8293], ["O", 0.4158, 0.9737, 0.8549], ["Sn", 0.8282, 0.0092, 0.9384], ["O", 0.3469, 0.1716, 0.9636], ["Ga", 0.824, 0.972, 0.665], ["O", 0.1609, 0.8324, 0.9635], ["O", 0.9873, 0.9859, 0.9635], ["Sn", 0.9937, 0.3208, 0.6685], ["O", 0.9771, 0.9721, 0.6392], ["O", 0.6751, 0.8474, 0.9624], ["O", 0.1103, 0.4642, 0.6988], ["O", 0.0115, 0.9185, 0.7382], ["O", 0.0849, 0.1856, 0.8046], ["Ga", 0.5585, 0.5295, 0.7656], ["Ga", 0.0127, 0.8546, 0.9382], ["O", 0.9814, 0.6582, 0.6892], ["Sn", 0.2824, 0.9972, 0.8836], ["O", 0.834, 0.1633, 0.9645], ["Ga", 0.3572, 0.4469, 0.6705], ["O", 0.1708, 0.9796, 0.6872], ["O", 0.575, 0.3694, 0.7535], ["O", 0.8649, 0.641, 0.8593], ["O", 0.79, 0.9942, 0.7536], ["O", 0.6613, 0.9218, 0.6933], ["O", 0.0127, 0.6908, 0.9183], ["O", 0.3322, 0.6702, 0.6383], ["O", 0.4372, 0.7133, 0.8092], ["O", 0.6812, 0.6952, 0.743], ["Ga", 0.8683, 0.2374, 0.8923], ["O", 0.8503, 0.6759, 0.9636], ["Sn", 0.8412, 0.509, 0.9401], ["Sn", 0.7374, 0.4375, 0.8747], ["O", 0.4745, 0.1581, 0.9076], ["O", 0.499, 0.9973, 0.9633], ["O", 0.2697, 0.1702, 0.8635]]}, "definitions": "The barrier for holes is the channel's valence edge less the insulator's, and that for electrons is the insulator's conduction edge less the channel's. By our own rule, the glass's valence edge passes over one filled level for every 20 anions, which in oxides usually puts it 0.2 to 0.7 eV under the highest, and with nitrogen can put it further. Its conduction edge passes over up to as many empty levels that are spread over fewer than ten atoms.", "run_times": ["r²SCAN and HSE06 on the channel's crystal (8 atoms): 8 s on 16 vCPUs (Intel Xeon).", "melt, quench and vibrations of the glass with PET-MAD, 6 runs (121 atoms): 1,995 to 3,324 s each on 4 vCPUs (AMD EPYC).", "r²SCAN relaxation of the glass in the DFT code, 6 runs (121 atoms): 168 to 764 s each on 16 vCPUs (AMD EPYC, Intel Xeon).", "levels of the glass in the DFT code, once with HSE06 and twice with dielectric-dependent PBE0, 6 runs (121 atoms): 390 to 684 s each on 16 vCPUs (AMD EPYC, Intel Xeon).", "melt and quench of the insulator on the channel with PET-MAD, 10 runs (290 atoms): 951 to 1,818 s each on 16 vCPUs (AMD EPYC, Intel Xeon).", "r²SCAN relaxation of the stack in the DFT code, 10 runs (386 atoms): 301 to 1,641 s each on 16 vCPUs (AMD EPYC, Intel Xeon)."]}